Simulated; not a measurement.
{"material": "amorphous SiO₂/largely crystalline HfO₂ with an oxide layer of 75% Ba and 25% Rb", "family": "dipole layers between amorphous silica and largely crystalline hafnia", "design": {"dopant": "Ba", "codopant": "Rb", "share": 25}, "added_cations_1e14_per_cm2": {"Ba": 5.44, "Rb": 1.81}, "method": "Learned potentials made this structure. NEP89 quenched the two films, and PET-MAD relaxed them, and then, with every mass set to 25 u, melted the middle of the stack at 5000 K, held it at 3200 K for 4.5 ps, cooled it to 1400 K in 9 ps and then to 100 K, and relaxed it. r²SCAN at 500 eV (PAW, Γ point, dipole correction) then relaxed it for up to 12 steps, towards 0.12 eV/Å. Atoms tagged 0 stayed where the potentials put them, and those tagged 2 moved as one body. The undoped stacks' and crystalline oxides' values were calculated beforehand in the DFT code, with the same PAW files. A threshold shift is the vacuum step of a blank, which is the same stack with a layer of HfO₂, less this stack's.", "check_against_measurements": "This method missed its check: for six elements, differences between mean shifts were 0.32 V off, where 0.25 was allowed and predicting no change gives 0.44. That supports a large change's direction, and not its size. The other quantities are unchecked. No measured shift was compared for Ba. No measured shift was compared for Rb.", "limits": "There is no silicon channel, gate metal or fixed charge, and the layer was put at the interface by hand. The potentials have no explicit long-range electrostatics. PET-MAD's energies favour large dipoles more than r²SCAN's do, so it probably exaggerates differences between layers. The slab's free faces can set its gap. The melt's height is fixed by an assumed volume for each oxide, which the added thickness mostly repeats.", "note": "This is one small glass. Its step scatters from glass to glass by 0.6 to 1.2 V, depending on the layer, so only the mean of many is a prediction. A state's shares are as the DFT code divides it among the atoms, and another division would give other shares.", "zero_of_the_shifts": "The blank only adds HfO₂ to HfO₂, which should shift nothing, yet its vacuum step lies 0.26 ± 0.05 V from that of the stack with no layer, for an unknown cause. So the zero of these shifts is unsure by about that much, and those from the blank were mostly more negative than the measured ones.", "threshold_shift_of_all_cells_V": {"mean": -1.419, "standard_error": 0.091, "cells": 123, "mean_from_the_stack_with_no_layer": -1.155}, "r2SCAN": {"vacuum_step_hafnia_less_silica_eV": -1.608, "slab_gap_eV": 3.234, "highest_filled_state_shares": {"O": 0.91, "Si": 0.0, "Hf": 0.04, "Ba": 0.05, "Rb": 0.0}, "lowest_empty_state_shares": {"O": 0.49, "Si": 0.0, "Hf": 0.51, "Ba": 0.0, "Rb": 0.0}, "threshold_shift_V": -0.067, "largest_force_left_eV_per_angstrom": 0.088, "dopants": {"Ba": {"effective_coordination_number": 5.29, "oxygen_bond_angstrom": 2.679, "share_of_its_oxygens_on_Si": 0.44, "share_of_its_oxygens_on_Hf": 0.56}, "Rb": {"effective_coordination_number": 6.43, "oxygen_bond_angstrom": 2.914, "share_of_its_oxygens_on_Si": 0.75, "share_of_its_oxygens_on_Hf": 0.33}}, "Si_O_Si_bridges": 45, "oxygens_on_one_Si": 7, "O_O_bonds": 0}, "structure_from_the_learned_potentials": {"cell_angstrom": [10.5, 10.5, 30.0], "elements": "O O O Si O O O Si Si Si O O O O Si O O O O O O O O O O Si Si O O O Si Si O Si O O Si O O O Si Si Si O Si O O Si O O O O O O O O Si O Si O O Si Si O Si O Si Si O Si O O O Hf O O Hf O O Hf O O O Hf O O Hf Hf Hf O O Hf Hf O O O Hf Hf O O O O O O O Hf O Hf Hf Hf O O O O O O O Hf O O Hf O O Hf O Hf O O O Hf Hf O Hf O O O O O O O O Hf Hf O Ba Rb O Ba O Ba Ba O Rb O O O Ba O Ba", "tags": "100111011010110110000010100110101110001000001010011100100010110000110111221221111112122221112211212222122111121212221111221121111111212112222121111111111111111", "positions_angstrom": [[6.642, 1.163, 14.691], [8.244, 7.063, 5.335], [1.873, 1.411, 7.154], [3.699, 3.791, 12.017], [3.062, 2.289, 11.936], [2.234, 6.198, 10.365], [1.326, 9.439, 7.423], [7.142, 6.415, 11.045], [9.82, 2.608, 9.798], [7.905, 9.722, 8.63], [8.832, 0.731, 13.24], [9.821, 8.393, 6.613], [8.52, 7.039, 11.492], [6.397, 5.006, 14.825], [4.308, 3.884, 6.543], [1.647, 0.21, 12.055], [6.161, 2.376, 9.624], [9.495, 9.501, 8.96], [7.973, 9.884, 5.419], [5.726, 4.216, 5.82], [7.394, 2.097, 5.687], [3.8, 10.243, 7.648], [6.518, 1.18, 11.982], [7.485, 3.846, 7.736], [7.308, 5.787, 9.517], [7.238, 3.66, 6.124], [0.405, 1.994, 6.903], [0.566, 2.405, 10.825], [6.719, 5.215, 12.078], [1.698, 5.361, 7.89], [4.918, 8.019, 12.265], [2.68, 9.256, 8.271], [4.424, 4.066, 10.616], [2.492, 9.509, 11.316], [8.585, 1.754, 10.405], [7.784, 0.582, 7.749], [1.443, 4.853, 6.359], [3.001, 4.612, 5.849], [1.702, 8.185, 11.703], [8.394, 4.509, 5.345], [8.338, 4.94, 8.594], [3.43, 1.327, 7.544], [1.965, 6.646, 8.829], [0.536, 7.417, 8.886], [7.029, 1.279, 10.442], [4.382, 4.26, 8.147], [9.36, 4.168, 9.64], [0.031, 8.687, 8.016], [7.431, 8.528, 7.592], [2.37, 9.809, 9.746], [4.057, 9.389, 11.745], [5.591, 8.459, 13.637], [0.649, 3.451, 6.266], [0.347, 5.81, 5.556], [7.084, 10.179, 9.95], [4.195, 2.248, 6.456], [9.213, 5.822, 5.871], [9.158, 5.789, 7.498], [6.372, 4.339, 13.391], [9.852, 1.128, 6.023], [4.863, 3.675, 13.166], [1.486, 1.872, 12.096], [8.248, 0.815, 6.196], [3.086, 7.684, 8.21], [8.273, 8.459, 6.176], [10.147, 2.132, 8.299], [2.244, 6.506, 12.068], [4.746, 3.17, 9.338], [3.798, 1.894, 9.016], [7.441, 1.491, 13.341], [3.774, 6.91, 12.553], [5.9, 7.495, 11.074], [9.268, 1.06, 22.389], [5.344, 9.897, 23.09], [4.137, 4.84, 17.334], [4.07, 2.754, 24.288], [5.543, 6.217, 22.778], [8.415, 7.494, 18.542], [9.58, 7.838, 22.012], [2.549, 6.026, 18.006], [9.753, 3.964, 17.039], [1.562, 4.351, 18.724], [8.618, 9.752, 20.654], [2.964, 7.78, 24.034], [3.828, 5.478, 19.798], [1.176, 4.43, 22.595], [5.437, 2.684, 22.747], [7.898, 1.017, 23.926], [0.506, 6.426, 22.577], [5.816, 9.367, 21.141], [4.723, 9.746, 16.463], [7.463, 0.895, 20.433], [2.724, 4.433, 23.897], [3.525, 9.735, 24.483], [9.032, 3.91, 22.12], [7.126, 6.859, 21.528], [0.105, 2.628, 22.854], [2.231, 1.12, 20.183], [6.143, 8.166, 23.579], [6.992, 6.005, 24.275], [3.93, 4.337, 22.252], [6.458, 4.403, 22.37], [0.617, 6.785, 17.619], [8.858, 9.538, 23.888], [1.269, 8.375, 23.125], [9.402, 5.903, 17.641], [8.658, 2.362, 19.826], [5.031, 0.18, 18.066], [7.806, 4.127, 20.389], [8.119, 7.639, 23.449], [6.189, 2.642, 20.594], [9.266, 2.687, 24.407], [5.097, 2.112, 17.703], [1.593, 2.763, 24.46], [1.694, 6.188, 24.338], [1.248, 0.771, 22.919], [1.004, 10.058, 20.666], [7.299, 8.262, 19.997], [5.543, 7.917, 19.018], [6.858, 10.432, 18.815], [10.355, 9.867, 22.326], [3.997, 7.807, 22.376], [9.399, 4.81, 19.462], [4.833, 3.824, 18.868], [6.281, 0.074, 24.665], [2.247, 4.403, 20.64], [0.904, 2.623, 20.836], [1.452, 1.408, 18.459], [3.73, 10.242, 19.586], [4.022, 8.285, 20.161], [10.344, 2.819, 18.586], [1.12, 6.573, 13.349], [8.03, 4.331, 23.773], [2.785, 7.863, 18.746], [6.561, 0.956, 22.361], [1.521, 6.278, 20.898], [9.502, 1.371, 17.532], [6.791, 2.77, 24.256], [9.422, 6.063, 23.785], [3.947, 0.958, 22.412], [4.149, 6.045, 24.296], [0.788, 7.101, 15.301], [2.823, 1.153, 24.058], [6.704, 4.585, 18.767], [4.46, 0.226, 14.127], [9.787, 4.666, 12.679], [9.459, 6.368, 15.667], [5.307, 7.116, 15.934], [0.578, 8.996, 15.406], [0.076, 9.35, 18.373], [9.664, 9.024, 12.104], [2.593, 6.497, 16.012], [2.773, 3.823, 15.192], [2.513, 4.799, 12.382], [3.481, 2.772, 20.065], [7.543, 3.152, 13.374], [7.347, 2.996, 16.421], [0.974, 2.348, 13.507], [10.399, 0.893, 15.25]]}, "structure_after_r2SCAN": {"cell_angstrom": [10.5, 10.5, 30.0], "elements": "O O O Si O O O Si Si Si O O O O Si O O O O O O O O O O Si Si O O O Si Si O Si O O Si O O O Si Si Si O Si O O Si O O O O O O O O Si O Si O O Si Si O Si O Si Si O Si O O O Hf O O Hf O O Hf O O O Hf O O Hf Hf Hf O O Hf Hf O O O Hf Hf O O O O O O O Hf O Hf Hf Hf O O O O O O O Hf O O Hf O O Hf O Hf O O O Hf Hf O Hf O O O O O O O O Hf Hf O Ba Rb O Ba O Ba Ba O Rb O O O Ba O Ba", "tags": "100111011010110110000010100110101110001000001010011100100010110000110111221221111112122221112211212222122111121212221111221121111111212112222121111111111111111", "positions_angstrom": [[6.708, 1.179, 14.656], [8.244, 7.063, 5.335], [1.873, 1.411, 7.154], [3.746, 3.816, 11.988], [3.098, 2.321, 11.863], [2.256, 6.208, 10.356], [1.326, 9.439, 7.423], [7.138, 6.456, 11.006], [9.824, 2.62, 9.786], [7.905, 9.722, 8.63], [8.931, 0.863, 13.208], [9.821, 8.393, 6.613], [8.51, 7.092, 11.451], [6.386, 5.08, 14.789], [4.308, 3.884, 6.543], [1.662, 0.257, 12.042], [6.167, 2.364, 9.609], [9.495, 9.501, 8.96], [7.973, 9.884, 5.419], [5.726, 4.216, 5.82], [7.394, 2.097, 5.687], [3.8, 10.243, 7.648], [6.565, 1.208, 11.98], [7.485, 3.846, 7.736], [7.306, 5.795, 9.497], [7.238, 3.66, 6.124], [0.405, 1.994, 6.903], [0.586, 2.442, 10.797], [6.706, 5.267, 12.051], [1.698, 5.361, 7.89], [4.93, 8.092, 12.181], [2.68, 9.256, 8.271], [4.482, 4.089, 10.598], [2.472, 9.546, 11.28], [8.598, 1.762, 10.39], [7.784, 0.582, 7.749], [1.443, 4.853, 6.359], [3.001, 4.612, 5.849], [1.713, 8.214, 11.683], [8.394, 4.509, 5.345], [8.338, 4.94, 8.594], [3.43, 1.327, 7.544], [1.965, 6.646, 8.829], [0.536, 7.417, 8.886], [7.05, 1.281, 10.426], [4.382, 4.26, 8.147], [9.362, 4.178, 9.637], [0.031, 8.687, 8.016], [7.431, 8.528, 7.592], [2.32, 9.847, 9.718], [4.056, 9.435, 11.637], [5.647, 8.595, 13.507], [0.649, 3.451, 6.266], [0.347, 5.81, 5.556], [7.07, 10.188, 9.94], [4.195, 2.248, 6.456], [9.213, 5.822, 5.871], [9.158, 5.789, 7.498], [6.379, 4.396, 13.364], [9.852, 1.128, 6.023], [4.895, 3.664, 13.148], [1.519, 1.917, 12.047], [8.248, 0.815, 6.196], [3.086, 7.684, 8.21], [8.273, 8.459, 6.176], [10.147, 2.132, 8.299], [2.279, 6.541, 12.038], [4.759, 3.166, 9.328], [3.798, 1.894, 9.016], [7.507, 1.55, 13.318], [3.794, 6.99, 12.547], [5.882, 7.518, 10.993], [9.249, 1.293, 22.182], [5.326, 10.13, 22.883], [4.12, 5.127, 17.177], [4.052, 2.987, 24.08], [5.525, 6.451, 22.57], [8.382, 7.661, 18.35], [9.561, 8.081, 21.802], [2.515, 6.29, 17.85], [9.773, 4.114, 16.858], [1.55, 4.583, 18.529], [8.566, 9.97, 20.39], [2.945, 8.013, 23.826], [3.798, 5.737, 19.631], [1.157, 4.663, 22.387], [5.419, 2.917, 22.54], [7.879, 1.251, 23.718], [0.488, 6.66, 22.37], [5.799, 9.611, 20.922], [4.527, 9.979, 16.256], [7.376, 1.084, 20.192], [2.705, 4.666, 23.689], [3.506, 9.968, 24.275], [9.019, 4.148, 21.917], [7.101, 7.099, 21.318], [0.087, 2.862, 22.647], [2.231, 1.351, 19.983], [6.125, 8.399, 23.372], [6.974, 6.238, 24.067], [3.912, 4.57, 22.044], [6.44, 4.636, 22.163], [0.558, 6.969, 17.416], [8.839, 9.772, 23.68], [1.251, 8.608, 22.917], [9.352, 6.054, 17.442], [8.599, 2.554, 19.631], [4.927, 0.439, 17.814], [7.779, 4.316, 20.192], [8.1, 7.872, 23.241], [6.14, 2.863, 20.388], [9.248, 2.92, 24.2], [5.002, 2.377, 17.487], [1.574, 2.996, 24.252], [1.676, 6.422, 24.131], [1.229, 1.004, 22.712], [0.971, 10.297, 20.465], [7.256, 8.459, 19.77], [5.494, 8.111, 18.81], [6.753, 10.67, 18.556], [10.337, 10.101, 22.118], [3.979, 8.04, 22.168], [9.38, 4.978, 19.268], [4.808, 4.078, 18.673], [6.263, 0.308, 24.458], [2.217, 4.633, 20.443], [0.87, 2.844, 20.625], [1.482, 1.624, 18.248], [3.715, 10.491, 19.389], [3.994, 8.523, 19.962], [10.331, 2.993, 18.426], [1.111, 6.56, 13.265], [8.011, 4.564, 23.565], [2.687, 8.142, 18.601], [6.542, 1.189, 22.153], [1.466, 6.508, 20.677], [9.488, 1.513, 17.427], [6.773, 3.003, 24.048], [9.404, 6.296, 23.577], [3.929, 1.191, 22.204], [4.13, 6.279, 24.089], [0.743, 7.206, 15.158], [2.805, 1.387, 23.851], [6.692, 4.801, 18.57], [4.485, 0.419, 13.892], [9.779, 4.701, 12.583], [9.386, 6.49, 15.485], [5.303, 7.29, 15.764], [0.45, 9.081, 15.015], [0.035, 9.499, 18.253], [9.685, 8.985, 12.342], [2.584, 6.756, 15.87], [2.745, 3.98, 15.16], [2.591, 4.845, 12.364], [3.45, 3.014, 19.874], [7.556, 3.215, 13.362], [7.375, 3.055, 16.328], [1.055, 2.449, 13.455], [10.513, 1.033, 15.192]]}, "run_times": ["melt and quench of 2 cells with the learned potential PET-MAD, 64 runs (159 atoms): 1,761 to 6,635 s each on 4 vCPUs (AMD EPYC, Intel Xeon).", "r²SCAN relaxation, 123 runs (159 atoms): 126 to 4,817 s each on 16 vCPUs (AMD EPYC, Intel Xeon).", "HSE06 single point, 4 runs (159 atoms): 655 to 1,001 s each on 16 vCPUs (Intel Xeon)."]}